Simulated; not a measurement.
{"formula": "Zn2P2O7", "space_group": "C2/m", "property": "band gap under pressure", "method": {"name": "r²SCAN, from cells of slightly less and more volume with the shape and atoms relaxed, at 0 K", "program": "dft", "known_error": "In our tests of r²SCAN on nine mostly stiff crystals without moments, the gap's dE/d ln V was on average 1.0 eV from the measured one and its dE/dP 7 meV per GPa, though a soft crystal's error per GPa can be many times that."}, "notes": ["The remaining notes are on the crystal's structure and ground state.", "A real form can lie above another if it is made at high pressure or temperature. DFT can also misrank two forms, as r²SCAN puts rutile above anatase, and hcp Co above bcc.", "The gap in r²SCAN is typically 20 to 30% too narrow, by our tests."], "caution": "Some of these results are doubtful; see the notes after them.", "values": {"gap_slope_with_pressure_meV_per_GPa": 45.0, "gap_slope_with_log_volume_eV": -6.02, "least_direct_gap_slope_with_log_volume_eV": -7.39, "hydrostatic_bulk_modulus_GPa": 134}, "structure": {"cell": {"a": 6.564, "b": 8.264, "c": 4.512, "beta": 104.86}, "sites": [["Zn", "4g", 0, 0.3094, 0], ["P", "4i", 0.2157, 0, 0.4071], ["O", "2c", 0, 0, 0.5], ["O", "4i", 0.382, 0, 0.7136], ["O", "8j", 0.2224, 0.153, 0.222]], "relaxed_in": "r²SCAN", "starting_structure": "a calculated one from the Materials Project"}, "ground_state": {"method": "r²SCAN", "program": "dft", "energy_above_hull_meV_per_atom": 10, "band_gap_eV": 4.56, "magnetic_order": "none"}, "notes_on_the_results": {"notes": ["With 2% less and more volume (steps of 0.02 in ln V), and the shape and atoms relaxed, the pressure changes by +2.85 and −2.51 GPa, which is a bulk modulus of 134 GPa. Each 1% of volume changes a by 0.45%, b by 0.32% and c by 0.33%, and the angles too.", "The r²SCAN gap changes by +119 meV when squeezed and by −122 meV when stretched, so dE/d ln V is −6.02 eV and dE/dP is 45.0 meV per GPa.", "The least direct gap changes by +146 meV when squeezed and by −149 meV when stretched, so its dE/d ln V is −7.39 eV and its dE/dP is 55.2 meV per GPa.", "In this method a strain lowers the structure's energy, so it is mechanically unstable, and these results are for it with its symmetry kept.", "The remaining notes are on the crystal's structure and ground state.", "The crystal lies 10 meV per atom above another structure of this formula, one from the Materials Project in space group Pbcm."]}, "run_times": {"this_property": ["r²SCAN relaxation in a fixed cell, 7 runs (11 atoms, 324 k-points): from 6 s (1 step) to 15 s (6 steps) on 16 vCPUs, summing to 80 s.", "r²SCAN single point with band energies, 3 runs (11 atoms, 80 k-points): from 11 s (bands at 92 k-points) to 12 s (bands at 73 k-points) on 4 vCPUs, summing to 35 s.", "Together these used 24 vCPU-minutes."]}}